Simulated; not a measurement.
{"formula": "Li4Sc3InS8", "space_group": "R-3m", "property": "effective masses", "method": {"name": "r²SCAN without spin–orbit coupling or phonons, as the bare bands' conductivity masses, averaged over each edge's carriers at 300 K", "program": "The DFT code and BoltzTraP2 26.3.1", "known_error": "In our tests against HSE06 with spin–orbit coupling, r²SCAN's mean masses were 8% off for the electrons of 12 semiconductors and 13% off for the holes of nine, which were mostly too light."}, "notes": ["A carrier's mass is the harmonic mean over directions.", "The distance to the next band is the least at one k-point, among the states within 0.1 eV of the edge.", "Spin–orbit coupling on its heavy atoms can change the masses markedly.", "Spin–orbit coupling splits a degenerate valence top, and can make the holes' density-of-states mass lighter.", "The calculated cell is nearly 4 copies of a smaller one. That folds the bands, so the next band can be the same one, brought from another wavevector.", "The remaining notes are on the crystal's structure and ground state.", "The gap in r²SCAN is typically 20 to 30% too narrow, by our tests."], "values": {"electron_mass_mₑ": 0.45, "electron_masses_by_direction_mₑ": {"in the ab plane": 0.31, "along c": 3.4}, "electron_density_of_states_mass_mₑ": 0.63, "effective_density_of_conduction_states_at_300_K_per_cm3": 1.2e+19, "distance_to_the_next_conduction_band_eV": 0.39, "hole_mass_mₑ": 0.94, "hole_masses_by_direction_mₑ": {"in the ab plane": 0.83, "along c": 1.2}, "hole_density_of_states_mass_mₑ": 3.5, "effective_density_of_valence_states_at_300_K_per_cm3": 1.6e+20, "distance_to_the_next_valence_band_eV": 0.0}, "structure": {"cell": {"a": 7.413, "c": 18.333}, "sites": [["Li", "3a", 0, 0, 0], ["Li", "9e", 0.5, 0, 0], ["Sc", "9d", 0.5, 0, 0.5], ["In", "3b", 0, 0, 0.5], ["S", "6c", 0, 0, 0.2459], ["S", "18h", 0.1649, 0.8351, 0.086]], "relaxed_in": "r²SCAN", "starting_structure": "a calculated one from the Alexandria database"}, "ground_state": {"method": "r²SCAN", "program": "dft", "energy_above_hull_meV_per_atom": 24, "magnetic_order": "none"}, "notes_on_the_results": {"notes": ["Two bands meet at the valence top, to within 5 meV."]}, "run_times": {"this_property": ["r²SCAN single point with band energies, 2 runs (16 atoms, 3×3×3 k-mesh): 8 s (bands at 1 k-point) and 11 s (bands at 32 k-points) on 4 vCPUs (Intel Xeon).", "r²SCAN single point with band energies, 5 runs (16 atoms, 3×3×3 k-mesh): from 11 s (bands at 169 k-points) to 21 s (bands at 255 k-points) on 16 vCPUs (Intel Xeon), summing to 82 s.", "BoltzTraP2, band interpolation and Boltzmann transport (16 atoms, 8 bands, 682 irreducible k-points): 17 s on 4 vCPUs (AMD EPYC).", "Together these used 24 vCPU-minutes."]}}